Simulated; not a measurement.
{"formula": "Sc8C3O", "space_group": "R-3m", "property": "electric field gradients and quadrupole couplings", "method": {"name": "r²SCAN", "program": "dft", "known_error": "In our tests on 74 crystals, 83 quadrupole couplings of various elements lay typically 10% from the measured ones, and within 25% four times in five, though small ones can be far off."}, "notes": ["The gradients are for atoms at rest. Vzz is the tensor's principal value of largest size. A coupling is the size of eQVzz/h, for the isotope's tabulated quadrupole moment Q (Stone, IAEA, INDC(NDS)-0833, 2021). A site's number counts its element's sites in the structure's order."], "caution": "Some of these results are doubtful; see the notes after them.", "values": {"sites": {"Sc1": {"Vzz_1e21_V_per_m2": -0.01}, "Sc2": {"Vzz_1e21_V_per_m2": 4.03, "asymmetry": 0.06, "Vzz_axis": "towards a neighbouring O", "isotope": "45Sc", "quadrupole_coupling_size_MHz": 21.4, "highest_NQR_line_MHz": 4.59}, "C": {"Vzz_1e21_V_per_m2": 0.7, "asymmetry": 0.6}, "O": {"Vzz_1e21_V_per_m2": 0.64, "asymmetry": 0.0, "isotope": "17O", "quadrupole_coupling_size_MHz": 0.399, "highest_NQR_line_MHz": 0.12}}}, "structure": {"cell": {"a": 6.583, "c": 16.274}, "sites": [["Sc", "6c", 0, 0, 0.244], ["Sc", "18h", 0.1649, 0.8351, 0.0906], ["C", "9d", 0.5, 0, 0.5], ["O", "3b", 0, 0, 0.5]], "relaxed_in": "r²SCAN", "starting_structure": "a calculated one from the Alexandria database"}, "ground_state": {"method": "r²SCAN", "program": "dft", "energy_above_hull_meV_per_atom": 8, "magnetic_order": "none"}, "notes_on_the_results": {"notes": ["At C and O, a coarser mesh of k-points may change the gradient by up to a quarter, or by 0.04 × 10²¹ V/m² where it is small.", "At Sc1 the asymmetry comes out as 0.00, with Vzz along c, and 45Sc's coupling and highest NQR line as 0.036 and 0.008 MHz. Only Vzz is given as a value, and it shows only that the gradient is near zero, since in a metal so small a one may be mostly the k-mesh's noise."]}, "run_times": {"this_property": ["r²SCAN single point with electric field gradients (12 atoms, 1,024 k-points): 9 s on 16 vCPUs (AMD EPYC).", "r²SCAN single point with electric field gradients (12 atoms, 432 k-points): 17 s on 4 vCPUs (AMD EPYC).", "Together these used 3.5 vCPU-minutes."]}}